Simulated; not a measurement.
{"formula": "Mg2Ir3Al9", "space_group": "Cmcm", "property": "electric field gradients and quadrupole couplings", "method": {"name": "r²SCAN", "program": "dft", "known_error": "These runs use's own PAW data, which differ from the ground state's."}, "notes": ["The gradients are for atoms at rest. Vzz is the tensor's principal value of largest size. A coupling is the size of eQVzz/h, for the isotope's tabulated quadrupole moment Q (Stone, IAEA, INDC(NDS)-0833, 2021). A site's number counts its element's sites in the structure's order.", "Spin–orbit coupling is left out, which can move the gradients at and beside Ir. In our tests it moved some heavy elements' by next to nothing, and Bi's in Bi₂Se₃ by over half."], "caution": "Some of these results are doubtful; see the notes after them.", "values": {"sites": {"Mg": {"Vzz_1e21_V_per_m2": -0.06, "asymmetry": 0.52, "isotope": "25Mg", "quadrupole_coupling_size_MHz": 0.307, "highest_NQR_line_MHz": 0.088}, "Ir1": {"Vzz_1e21_V_per_m2": -19.0, "asymmetry": 0.1, "Vzz_axis": "at 37° to its shortest bond (to Al)", "isotope": "191Ir", "quadrupole_coupling_size_MHz": 376, "highest_NQR_line_MHz": 188}, "Ir2": {"Vzz_1e21_V_per_m2": 7.88, "asymmetry": 0.11, "Vzz_axis": "at 57° to its shortest bond (to Al)", "isotope": "191Ir", "quadrupole_coupling_size_MHz": 156, "highest_NQR_line_MHz": 77.9}, "Al1": {"Vzz_1e21_V_per_m2": -2.67, "asymmetry": 0.06, "isotope": "27Al", "quadrupole_coupling_size_MHz": 9.46, "highest_NQR_line_MHz": 2.84}, "Al2": {"Vzz_1e21_V_per_m2": 3.84, "asymmetry": 0.09, "isotope": "27Al", "quadrupole_coupling_size_MHz": 13.6, "highest_NQR_line_MHz": 4.07}, "Al3": {"Vzz_1e21_V_per_m2": -2.88, "asymmetry": 0.26, "isotope": "27Al", "quadrupole_coupling_size_MHz": 10.2, "highest_NQR_line_MHz": 3.02}, "Al4": {"Vzz_1e21_V_per_m2": 3.11, "asymmetry": 0.11, "isotope": "27Al", "quadrupole_coupling_size_MHz": 11.0, "highest_NQR_line_MHz": 3.3}}}, "structure": {"cell": {"a": 12.791, "b": 7.471, "c": 9.411}, "sites": [["Mg", "8g", 0.1626, 0.1608, 0.25], ["Ir", "4a", 0, 0, 0], ["Ir", "8e", 0.3267, 0, 0], ["Al", "4c", 0, 0.873, 0.25], ["Al", "8f", 0, 0.3335, 0.0597], ["Al", "8g", 0.108, 0.553, 0.25], ["Al", "16h", 0.1665, 0.1692, 0.5721]], "relaxed_in": "r²SCAN", "starting_structure": "a guess, made by putting other elements into another crystal's structure, and relaxing or resizing it with learned potentials"}, "ground_state": {"method": "r²SCAN", "program": "dft", "energy_above_hull_meV_per_atom": 30, "magnetic_order": "none"}, "notes_on_the_results": {"notes": ["At Ir2, a coarser mesh of k-points changes the gradient by 8%.", "By Löwdin's projections in the DFT code, Ir1's d orbitals hold 8.29 electrons, and dxy + dx²−y² − (dxz + dyz)/2 − dz² is +0.06, with z along the axis of Vzz; Ir2's d orbitals hold 8.28 electrons, and dxy + dx²−y² − (dxz + dyz)/2 − dz² is −0.03, with z along the axis of Vzz. These counts move charge from anions to cations, so they compare only between sites with like neighbours, and to about 0.03 electron. A positive imbalance makes Vzz more positive, but uneven p orbitals, which aren't counted, often outweigh it.", "The gradient at Ir1 and Ir2 is less sure than the known error says.", "At Mg, Al1, Al2, Al3 and Al4, a coarser mesh of k-points may change the gradient by up to a quarter, or by 0.04 × 10²¹ V/m² where it is small."]}, "run_times": {"this_property": ["r²SCAN single point with electric field gradients (28 atoms, 240 k-points): 2.5 min on 4 vCPUs (Intel Xeon).", "r²SCAN single point with electric field gradients on a coarser k-mesh as a check (28 atoms, 144 k-points): 29 s on 4 vCPUs (Intel Xeon).", "r²SCAN single point (28 atoms, 192 k-points): 14 s on 16 vCPUs (AMD EPYC).", "Together these used 15 vCPU-minutes."]}}